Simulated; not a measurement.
{"formula": "Na14Al4O13", "space_group": "P2_1/c", "property": "spin–orbit splittings at the band edges", "method": {"name": "r²SCAN with spin–orbit coupling", "program": "dft", "known_error": "In our tests on 11 semiconductors with no atom heavier than tellurium, r²SCAN's split-off energies were typically 5% under the measured ones (in Carrier and Wei, arXiv:cond-mat/0403409), while its gaps are usually too narrow, and its spin splittings have had only one test against measurement (Sakano et al., arXiv:1205.3005)."}, "notes": ["The bands, and so the gap, were made self-consistent with spin–orbit coupling, with no atom moved.", "The crystal has an inversion, which with time reversal keeps every level twofold, so no band's spins are split.", "Coordinates of k are in the reciprocal axes of the conventional cell.", "The remaining notes are on the crystal's structure and ground state.", "The gap in r²SCAN is typically 20 to 30% too narrow, by our tests."], "values": {"r²SCAN_gap_without_the_coupling_eV": 3.19, "r²SCAN_gap_with_the_coupling_eV": 3.19, "valence_top_at": "near k = (0.21, 0, 0.38)", "conduction_bottom_at": "Γ", "valence_spin_splitting_meV": 0, "valence_spin_splitting_coefficient_α_eV_Å": 0, "conduction_spin_splitting_meV": 0, "conduction_spin_splitting_coefficient_α_eV_Å": 0}, "structure": {"cell": {"a": 5.926, "b": 27.034, "c": 5.93, "beta": 119.61}, "sites": [["Na", "4e", 0.2154, 0.2243, 0.4406], ["Na", "4e", 0.209, 0.7182, 0.9495], ["Na", "4e", 0.2185, 0.1123, 0.464], ["Na", "4e", 0.2328, 0.0003, 0.4646], ["Na", "4e", 0.2501, 0.6111, 0.9639], ["Na", "4e", 0.3492, 0.0539, 0.9983], ["Na", "4e", 0.3677, 0.6604, 0.5057], ["Al", "4e", 0.1561, 0.1652, 0.0009], ["Al", "4e", 0.1649, 0.555, 0.4995], ["O", "2a", 0, 0, 0], ["O", "4e", 0.0284, 0.1049, 1.0002], ["O", "4e", 0.0625, 0.7103, 0.5069], ["O", "4e", 0.1809, 0.1702, 0.7183], ["O", "4e", 0.1822, 0.5568, 0.2145], ["O", "4e", 0.4556, 0.1707, 0.2885], ["O", "4e", 0.4648, 0.557, 0.7846]], "relaxed_in": "r²SCAN", "starting_structure": "a measured one from the Crystallography Open Database"}, "ground_state": {"method": "r²SCAN", "program": "dft", "energy_above_hull_meV_per_atom": 0, "magnetic_order": "none"}, "notes_on_the_results": {"notes": ["Without the coupling, neither edge is a threefold level that lies clear of the other bands, so no split-off energy is given."]}, "run_times": {"this_property": ["r²SCAN+SOC single point with band energies (62 atoms, 16 k-points, with a search for the band edges over many further k-points): 71 s on 16 vCPUs (AMD EPYC)."]}}